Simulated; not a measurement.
{"material": "amorphous Ti₆₈Nb₁₈Al₁₄ oxide", "nominal_atomic_percent": {"Al": 4.64, "Nb": 5.96, "O": 66.89, "Ti": 22.52}, "how_its_cells_were_made": "The learned potential PET-MAD-S 1.6 cooled 6 melts of about 98 atoms (starting temperature 3000 to 3300 K) at 67 to 73 K/ps, with its pressure corrected to DFT's, to 45% of their starting temperature, and then to 300 K in a few ps. VASP, in r²SCAN+rVV10 without spin, then relaxed each glass's atoms and volume at 0 K. Springs kept the hot anions from pairing. So fast a quench leaves more disorder than a real glass has, and the composition may really crystallise or unmix.", "cell": "Number 1 of 6. One cell's values scatter about the glass's.", "atoms_in_the_cell": {"Al": 4, "Nb": 6, "O": 65, "Ti": 22}, "structure": {"method": "A learned potential's quench, last relaxed in r²SCAN+rVV10 by our DFT code.", "cubic_cell_side_angstrom": 10.473, "positions_angstrom": {"Al": [[1.45, 8.92, 1.44], [0.72, 0.42, 6.71], [1.61, 1.44, 2.03], [10.3, 3.17, 6.49]], "Nb": [[0.11, 0.31, 9.58], [9.62, 0.98, 3.76], [5.15, 2.34, 7.97], [1.85, 3.73, 9.26], [4.68, 9.17, 2.68], [7.5, 0.03, 0.74]], "O": [[6.31, 10.04, 4.16], [6.38, 1.45, 0.63], [3.9, 10.27, 4.12], [1.51, 5.62, 5.66], [0.05, 1.68, 5.6], [8.15, 1.95, 4.57], [6.39, 5.3, 1.82], [1.03, 0.22, 3.4], [7.73, 7.44, 4.73], [9.64, 4.28, 5.27], [5.3, 7.57, 3.49], [7.31, 0.0, 6.35], [8.85, 3.25, 7.47], [2.83, 2.12, 3.19], [9.18, 1.76, 10.16], [6.27, 3.61, 9.11], [4.52, 1.12, 9.25], [7.84, 3.1, 2.19], [4.21, 5.81, 6.36], [9.89, 4.97, 2.43], [5.27, 8.48, 6.28], [3.2, 3.21, 5.75], [2.78, 7.95, 5.28], [0.43, 3.68, 10.46], [8.02, 7.27, 2.27], [0.72, 9.29, 5.86], [4.43, 7.86, 0.93], [4.91, 1.23, 6.36], [3.66, 3.36, 8.47], [2.05, 5.61, 9.34], [7.04, 1.39, 8.43], [2.62, 2.5, 0.69], [4.09, 0.19, 1.46], [6.44, 3.09, 6.39], [1.23, 1.2, 8.36], [8.63, 0.44, 2.15], [1.01, 3.73, 7.65], [4.73, 5.46, 10.11], [4.4, 7.68, 8.74], [5.44, 2.17, 3.94], [1.84, 4.41, 3.61], [0.6, 9.1, 9.08], [2.68, 8.73, 2.7], [9.67, 6.71, 9.67], [4.35, 4.64, 3.64], [6.36, 9.27, 1.56], [2.37, 0.57, 5.81], [4.91, 3.25, 1.53], [6.99, 6.74, 9.71], [8.27, 4.26, 10.36], [1.23, 0.14, 0.77], [10.36, 8.53, 2.04], [2.08, 7.52, 7.61], [9.59, 0.22, 7.7], [7.61, 5.59, 7.17], [7.02, 4.81, 4.28], [8.8, 9.81, 9.9], [7.78, 8.35, 7.47], [9.14, 9.75, 4.31], [6.44, 9.6, 9.45], [2.74, 5.35, 1.43], [1.84, 7.73, 0.21], [0.01, 7.04, 4.3], [10.11, 6.96, 7.3], [0.02, 2.26, 2.36]], "Ti": [[6.53, 1.25, 5.13], [7.71, 4.27, 5.98], [5.64, 8.08, 9.95], [6.46, 5.08, 10.41], [4.44, 1.64, 0.54], [0.27, 5.2, 4.06], [9.5, 3.62, 1.31], [8.46, 6.84, 8.22], [7.87, 10.16, 8.11], [3.31, 6.46, 0.2], [9.26, 8.11, 3.33], [6.3, 3.58, 2.87], [3.18, 4.87, 5.13], [0.81, 7.24, 9.12], [0.97, 7.4, 6.12], [3.26, 3.87, 2.36], [2.19, 9.56, 4.52], [8.09, 2.82, 9.09], [6.79, 6.49, 3.31], [3.6, 1.63, 4.9], [3.88, 7.47, 6.89], [6.83, 8.84, 5.54]]}}, "density": {"method": "The volume that VASP's r²SCAN+rVV10 gave after the learned potential's quench.", "known_error": "It was 4% from the measured density (root mean square) in 45 oxide glasses and dense films.", "g_per_cm3": 3.99}, "thermal_conductivity": {"method": "Calculated by the harmonic theory of Allen and Feldman, in r²SCAN+rVV10 without spin, by our plane-wave PAW DFT code. That relaxed the cell's atoms again at its volume, to 0.003 eV/Å, and found its force constants by perturbation theory, at 500 eV and Γ. They were interpolated to 4×4×4 wavevectors, with the long-ranged forces of the Born charges. A mode's diffusivity sums its couplings to the others by the heat flux, and we gave that sum's delta function a Gaussian's standard deviation of 1.3 meV, which is four spacings of the lower half of the modes. The modes have Bose–Einstein statistics, and the structure is frozen at every temperature. Anharmonicity, the long free paths of sound waves, any electrons' heat and a film's interfaces are left out.", "known_error": "It usually reads low, and it failed its check on films. For about 55 bulk oxide glasses at room temperature, it gave a median 0.8 of the measured value, and 0.65 to 1.1 for eight in ten. About a quarter of those were measured as diffusivities, which we multiplied by our own heat capacities. For 19 oxide and nitride films the median was 0.8 too, but that range was 0.5 to 1.6, and it predicted the changes between one laboratory's films no better than assuming none. In–Zn and In–Ga–Zn oxides read 0.45 to 0.75, and no oxide of Hf or Zr could be checked. Other temperatures are nearly unchecked, and the cold values can be much lower still, as Si₃N₄'s was at 100 K.", "at_300_k_w_per_m_k": 1.11, "along_x_y_and_z_at_300_k_w_per_m_k": [1.15, 1.06, 1.11], "by_temperature_w_per_m_k": {"100 K": 0.496, "150 K": 0.729, "200 K": 0.898, "250 K": 1.02, "300 K": 1.11, "400 K": 1.22, "500 K": 1.28, "600 K": 1.32}}, "dielectric_response": {"method": "Perturbation theory in r²SCAN+rVV10 by our DFT code, on a shifted 2×2×2 mesh, with the ions' part from the harmonic modes at Γ. One soft mode can dominate that part in a cell.", "known_error": "These weren't themselves checked against measurements. In 356 oxide cells both constants were a median 2% above those of a method in VASP, whose static constant erred by about 25% against measured oxides. That one was 1.6 to 1.8 times too high for five of nine films with much La or Zr, and only 0.4 to 0.6 of the four highest measured constants, those of Nb₂O₅, SrTa₂O₆, LaLuO₃ and a bismuth borate.", "electronic_dielectric_constant": 5.08, "static_dielectric_constant": 27.8, "mean_born_charges_e": {"Al": 3.38, "Nb": 6.57, "O": -2.59, "Ti": 5.24}}, "run_times": ["r²SCAN+rVV10 relaxation, perturbation theory with a field and Allen–Feldman sums in our DFT code (97 atoms): 334 s on 16 vCPUs (AMD EPYC)."]}